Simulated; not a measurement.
{"formula": "Ta2Nb3B6", "space_group": "Cmmm", "property": "orbital make-up of the electronic states", "method": {"name": "r²SCAN, with Löwdin's projections of the states", "program": "our DFT code", "known_error": "In our tests on 61 crystals, our DFT code and VASP agreed within 0.05 eV on a centre and 1 point on a share nine times in ten, but another choice of orbitals often changes a share by 10 to 60% of itself, and typically moves a centre by 0.1 eV, or by 0.3 for an early metal's d and 0.7 for a metal's p."}, "notes": ["Our DFT code projects the states on free atoms' orbitals, made orthogonal by Löwdin's method, and our own script averages over energy, so counts and shares are approximate.", "A shell's centre is the mean energy of the middle 80% of its filled states, over all its element's atoms, and its marks are the means around their 10% and 90% points. Its count includes its share of the bonds, so a formally empty shell has one too.", "Energies are from the Fermi level, and states are counted down to −17 eV. A shell may have gaps between its marks, so its centre is a mean and needn't be a level. Weight in a distant band can pull a mark far out, and the centre too.", "Densities of states are of both spins, and are converged to about 5%, except beside narrow peaks and in dips. Those at the Fermi level are averaged over about 0.1 eV, so beside a steep edge they take in its tail.", "The rest of the states lies in shells that aren't named, such as most elements' outer s, or in no orbital, as between the atoms. Most metals' empty p shells aren't projected on, so their neighbours' counts and shares take in part of that weight.", "These states are calculated without spin–orbit coupling, which would split Ta 5d."], "structure": {"cell": {"a": 3.15, "b": 22.741, "c": 3.297}, "sites": [["Ta", "4i", 0, 0.3055, 0], ["Nb", "2c", 0.5, 0, 0.5], ["Nb", "4j", 0, 0.1145, 0.5], ["B", "4i", 0, 0.0397, 0], ["B", "4i", 0, 0.4179, 0], ["B", "4j", 0, 0.2268, 0.5]], "relaxed_in": "r²SCAN", "starting_structure": "a calculated one from the Open Quantum Materials Database"}, "values": {"filled_shells": {"Ta 5d": {"electrons_per_atom": 3.9, "centre_eV": -3.49, "lower_mark_eV": -7.7, "upper_mark_eV": -1.2}, "Nb 4d": {"electrons_per_atom": 4.1, "centre_eV": -3.72, "lower_mark_eV": -8.3, "upper_mark_eV": -1.1}, "B 2p": {"electrons_per_atom": 2.5, "centre_eV": -5.15, "lower_mark_eV": -9.5, "upper_mark_eV": -2.6}}, "states_at_the_fermi_level_per_eV_per_atom": 0.24, "mean_states_per_eV_per_atom_in_ranges_from_the_fermi_level": {"−1.5 to 0 eV": 0.2, "−0.3 to 0 eV": 0.23, "0 to 0.3 eV": 0.29, "0 to 1.5 eV": 0.34}, "shares_at_the_fermi_level_percent": {"Nb 4d": 53, "Ta 5d": 30, "B 2p": 13, "the rest": 3}, "states_at_the_fermi_level_per_eV_per_atom_of_its_element": {"Ta 5d": 0.41, "Nb 4d": 0.48, "B 2p": 0.06}}, "ground_state": {"method": "r²SCAN", "program": "our DFT code", "energy_above_hull_meV_per_atom": 1, "magnetic_order": "none"}, "notes_on_the_results": {"notes": ["Within 1.5 eV of the Fermi level the density of states, per eV and atom and averaged over about 0.1 eV, is highest (0.39) at +1.35 eV. Within 1.5 eV of the Fermi level it is lowest (0.13) at −0.75 eV."]}, "run_times": {"this_property": ["Our DFT code, r²SCAN single point with density of states (11 atoms, 11×11×11 k-mesh, 8,820-point k-mesh for the density of states): 60 s on 16 vCPUs (AMD EPYC)."]}}